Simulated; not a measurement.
{"formula": "Mg4Au3Sn", "space_group": "R-3m", "property": "orbital make-up of the electronic states", "method": {"name": "r²SCAN, with Löwdin's projections of the states", "program": "our DFT code", "known_error": "In our tests on 61 crystals, our DFT code and VASP agreed within 0.05 eV on a centre and 1 point on a share nine times in ten, but another choice of orbitals often changes a share by 10 to 60% of itself, and typically moves a centre by 0.1 eV, or by 0.3 for an early metal's d and 0.7 for a metal's p."}, "notes": ["Our DFT code projects the states on free atoms' orbitals, made orthogonal by Löwdin's method, and our own script averages over energy, so counts and shares are approximate.", "A shell's centre is the mean energy of the middle 80% of its filled states, over all its element's atoms, and its marks are the means around their 10% and 90% points. Its count includes its share of the bonds, so a formally empty shell has one too.", "Energies are from the Fermi level, and states are counted down to −12 eV, or −17 for Sn 5s and Sn 5p. A shell may have gaps between its marks, so its centre is a mean and needn't be a level. Weight in a distant band can pull a mark far out, and the centre too.", "Densities of states are of both spins, and are converged to about 5%, except beside narrow peaks and in dips. Those at the Fermi level are averaged over about 0.1 eV, so beside a steep edge they take in its tail.", "These states are calculated without spin–orbit coupling, which would split Au 5d and Sn 5p."], "caution": "Some of these results are doubtful; see the notes after them.", "structure": {"cell": {"a": 4.714, "c": 23.391}, "sites": [["Mg", "6c", 0, 0, 0.1178], ["Mg", "6c", 0, 0, 0.3697], ["Au", "3a", 0, 0, 0], ["Au", "6c", 0, 0, 0.2494], ["Sn", "3b", 0, 0, 0.5]], "relaxed_in": "r²SCAN", "starting_structure": "a calculated one from the Alexandria database"}, "values": {"filled_shells": {"Au 5d": {"electrons_per_atom": 9.8, "centre_eV": -5.07, "lower_mark_eV": -5.9, "upper_mark_eV": -4.0}, "Sn 5s": {"electrons_per_atom": 1.8, "centre_eV": -7.64, "lower_mark_eV": -9.7, "upper_mark_eV": -2.6}, "Sn 5p": {"electrons_per_atom": 3.9, "centre_eV": -3.13, "lower_mark_eV": -6.3, "upper_mark_eV": -0.7}}, "states_at_the_fermi_level_per_eV_per_atom": 0.28, "mean_states_per_eV_per_atom_in_ranges_from_the_fermi_level": {"−1.5 to 0 eV": 0.29, "−0.3 to 0 eV": 0.29, "0 to 0.3 eV": 0.27, "0 to 1.5 eV": 0.29}, "shares_at_the_fermi_level_percent": {"Sn 5p": 18, "Au 5d": 6, "Sn 5s": 3, "the rest": 73}, "states_at_the_fermi_level_per_eV_per_atom_of_its_element": {"Au 5d": 0.048, "Sn 5s": 0.061, "Sn 5p": 0.41}}, "ground_state": {"method": "r²SCAN", "program": "our DFT code", "energy_above_hull_meV_per_atom": 73, "magnetic_order": "none"}, "notes_on_the_results": {"notes": ["Within 1.5 eV of the Fermi level the density of states, per eV and atom and averaged over about 0.1 eV, is highest (0.34) at the upper end of that range. Within 1.5 eV of the Fermi level it is lowest (0.26) at −0.45 eV.", "The rest of the states lies in shells that aren't named, such as most elements' outer s, or in no orbital, as between the atoms. At the Fermi level it is so large that the named shells are a poor description. Most metals' empty p shells aren't projected on, so their neighbours' counts and shares take in part of that weight."]}, "run_times": {"this_property": ["Our DFT code, r²SCAN single point with density of states (8 atoms, 9×9×9 k-mesh, 16×16×16 k-mesh for the density of states): 17 s on 16 vCPUs (AMD EPYC)."]}}